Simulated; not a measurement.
{"formula": "NaNiAl3Cl12", "space_group": "P2_1/c", "property": "refractive index and optical absorption", "method": {"name": "r²SCAN+U+rVV10 by independent particles, moved to HSE06's gap, without excitons, local fields, phonons or spin–orbit coupling", "program": "dft", "known_error": "We have no test on magnets, and in our tests on 54 other crystals with direct gaps over 1.2 eV, it missed the refractive index measured below the gap by 3% on average."}, "notes": ["In a magnet one shift for all transitions is crude, and those within an ion's own shell, which colour many such crystals, are missing.", "The onsets share the error of HSE06's gap. In our tests on 44 magnetic insulators of 3d metals, HSE06 missed the measured gap, mostly an edge of absorption, by 0.7 eV on average, and was usually too wide.", "Coordinates of k are in the reciprocal axes of the conventional cell.", "The remaining notes are on the crystal's structure and ground state.", "In our tests on five chlorides and bromides, the gap in r²SCAN with a U was up to 1.5 eV too narrow.", "r²SCAN+U+rVV10 can choose the wrong magnetic order, or give one to a crystal that really has none."], "caution": "The crystal's structure or ground state is in some doubt; see the notes after the results.", "structure": {"cell": {"a": 13.293, "b": 11.832, "c": 11.832, "beta": 104.52}, "sites": [["Na", "4e", 0.2078, 0.2039, 0.4779], ["Ni", "4e", 0.2879, 0.7397, 0.7343], ["Al", "4e", 0.1085, 0.5754, 0.1715], ["Al", "4e", 0.2186, 0.0149, 0.1638], ["Al", "4e", 0.4757, 0.241, 0.6154], ["Cl", "4e", 0.0305, 0.1497, 0.3044], ["Cl", "4e", 0.0895, 0.0981, 0.6255], ["Cl", "4e", 0.1187, 0.0885, 0.0129], ["Cl", "4e", 0.143, 0.6153, 0.743], ["Cl", "4e", 0.1804, 0.6726, 0.0564], ["Cl", "4e", 0.2279, 0.6053, 0.3322], ["Cl", "4e", 0.2907, 0.1397, 0.2867], ["Cl", "4e", 0.3412, 0.5899, 0.6257], ["Cl", "4e", 0.373, 0.1129, 0.6451], ["Cl", "4e", 0.387, 0.663, 0.9203], ["Cl", "4e", 0.3943, 0.1503, 0.9811], ["Cl", "4e", 0.4465, 0.663, 0.2304]], "relaxed_in": "r²SCAN+U+rVV10 (U = 2.4 eV on Ni)", "starting_structure": "a calculated one from the Materials Project"}, "values": {"refractive_index_at_long_wavelengths": 1.64, "electronic_permittivity": 2.68, "refractive_index_at_589_nm": 1.66, "refractive_index_at_589_nm_by_polarisation": {"at 13° from c": 1.64, "along b": 1.66, "at 28° from a": 1.67}, "birefringence_at_long_wavelengths": 0.021, "birefringence_at_589_nm": 0.022, "abbe_number": 46, "onset_of_direct_absorption_at_1_per_μm_eV": 4.75, "onset_above_band_gap_eV": 0.22, "onset_of_direct_absorption_at_10_per_μm_eV": 7.67, "direct_absorption_at_589_nm_per_μm": 0, "efficiency_of_an_ideal_solar_cell_0.5_μm_thick_by_direct_absorption_percent": 0.0}, "ground_state": {"method": "r²SCAN+U+rVV10", "program": "dft", "energy_above_hull_meV_per_atom": 26, "magnetic_order": "ferromagnetic", "kind_of_order_is_decided_in_this_method": false}, "notes_on_the_results": {"notes": ["Every transition is moved up by 1.12 eV, which makes the least direct gap 4.74 eV, as in HSE06. The band gap in HSE06 is 4.54 eV, and without a phonon or the flip of a spin nothing is absorbed between the two.", "The transition across r²SCAN+U+rVV10's least direct gap, at a point near k = (0.03, 0.03, 0.31), is allowed: its Kane energy 2|p|²/m is 1.04 eV, as a mean over polarisations. Several states lie at each end, and the Kane energy is summed over those at one end.", "The polarisations' onsets lie close together: their spread, from where one reaches 1 per μm to where all do, is 0.04 eV.", "Up to 12 eV, the mean ε₂, smoothed by 0.1 eV, has peaks of 0.38 at 5.1 eV, 0.39 at 6.0 eV and 4.9 at 11.4 eV.", "The remaining notes are on the crystal's structure and ground state.", "The magnetic order is undecided, since the lowest states are too close to rank with confidence."]}, "run_times": {"this_property": ["HSE06 single point with band energies (68 atoms, 4 k-points, bands at 3 k-points, spin-polarised): 2.7 min on 32 vCPUs (Intel Xeon).", "r²SCAN+U+rVV10 single point with independent-particle optics (68 atoms, 24 k-points, 585 bands, k·p interpolation between the k-points, spin-polarised): 9.2 min on 16 vCPUs (Intel Xeon).", "r²SCAN+U+rVV10 single point with independent-particle optics (68 atoms, 24 k-points, 1 k-point for the optics, 178 empty bands, spin-polarised): 11 min on 16 vCPUs (Intel Xeon).", "Together these used 6.8 vCPU-hours."]}}